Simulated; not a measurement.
{"formula": "Ti3AuAl2", "space_group": "Cmmm", "property": "orbital make-up of the electronic states", "method": {"name": "r²SCAN, with Löwdin's projections of the states", "program": "our DFT code", "known_error": "In our tests on 61 crystals, our DFT code and VASP agreed within 0.05 eV on a centre and 1 point on a share nine times in ten, but another choice of orbitals often changes a share by 10 to 60% of itself, and typically moves a centre by 0.1 eV, or by 0.3 for an early metal's d and 0.7 for a metal's p."}, "notes": ["Our DFT code projects the states on free atoms' orbitals, made orthogonal by Löwdin's method, and our own script averages over energy, so counts and shares are approximate.", "A shell's centre is the mean energy of the middle 80% of its filled states, over all its element's atoms, and its marks are the means around their 10% and 90% points. Its count includes its share of the bonds, so a formally empty shell has one too.", "Energies are from the Fermi level, and states are counted down to −12 eV, or −17 for Ti 3d and Al 3p. A shell may have gaps between its marks, so its centre is a mean and needn't be a level. Weight in a distant band can pull a mark far out, and the centre too.", "Densities of states are of both spins, and are converged to about 5%, except beside narrow peaks and in dips. Those at the Fermi level are averaged over about 0.1 eV, so beside a steep edge they take in its tail.", "The rest of the states lies in shells that aren't named, such as most elements' outer s, or in no orbital, as between the atoms. Most metals' empty p shells aren't projected on, so their neighbours' counts and shares take in part of that weight.", "These states are calculated without spin–orbit coupling, which would split Au 5d.", "The remaining notes are on the crystal's structure and ground state.", "r²SCAN can give a metal moments that are too large, or that the real one lacks, and can choose the wrong order."], "structure": {"cell": {"a": 3.922, "b": 11.832, "c": 4.229}, "sites": [["Ti", "2a", 0, 0, 0], ["Ti", "4i", 0, 0.331, 0], ["Au", "2c", 0.5, 0, 0.5], ["Al", "4j", 0, 0.1622, 0.5]], "relaxed_in": "r²SCAN", "starting_structure": "a calculated one from the Open Quantum Materials Database"}, "values": {"filled_shells": {"Ti 3d": {"electrons_per_atom": 2.9, "centre_eV": -1.66, "lower_mark_eV": -4.5, "upper_mark_eV": -0.4}, "Au 5d": {"electrons_per_atom": 9.5, "centre_eV": -5.55, "lower_mark_eV": -6.3, "upper_mark_eV": -4.0}, "Al 3p": {"electrons_per_atom": 2.6, "centre_eV": -3.09, "lower_mark_eV": -6.7, "upper_mark_eV": -0.9}}, "states_at_the_fermi_level_per_eV_per_atom": 0.52, "mean_states_per_eV_per_atom_in_ranges_from_the_fermi_level": {"−1.5 to 0 eV": 0.74, "−0.3 to 0 eV": 0.53, "0 to 0.3 eV": 0.39, "0 to 1.5 eV": 0.8}, "shares_at_the_fermi_level_percent": {"Ti 3d": 76, "Al 3p": 12, "Au 5d": 5, "the rest": 7}, "states_at_the_fermi_level_per_eV_per_atom_of_its_element": {"Ti 3d": 0.79, "Au 5d": 0.17, "Al 3p": 0.19}}, "ground_state": {"method": "r²SCAN", "program": "our DFT code", "energy_above_hull_meV_per_atom": 0, "magnetic_order": "antiferromagnetic"}, "notes_on_the_results": {"notes": ["Within 1.5 eV of the Fermi level the density of states, per eV and atom and averaged over about 0.1 eV, is highest (1.13) at the upper end of that range. Within 1.5 eV of the Fermi level it is lowest (0.33) at +0.20 eV."]}, "run_times": {"this_property": ["Our DFT code, r²SCAN single point with density of states (12 atoms, 500 k-points, 2,592-point k-mesh for the density of states, spin-polarised): 58 s on 16 vCPUs (AMD EPYC)."]}}